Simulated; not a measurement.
{"material": "amorphous Ga₂Sn₂O₇ on 4H-SiC", "family": "amorphous insulators on GaN and silicon carbide", "design": {"channel": "4H-SiC", "host": "Sn", "guest": "Ga", "share": 0.5, "nitrogen": 0}, "what": "band alignment of amorphous Ga₂Sn₂O₇ on 4H-SiC(0001)", "method": "The line-up is the mean of 10 stacks in r²SCAN, and the insulator's edges are the median of 6 vibrating cells in dielectric-dependent PBE0. All were quenched with the learned potential PET-MAD. The channel's edges are HSE06's, with spin–orbit coupling. The code is our DFT code, but for the channel's lattice and spin–orbit shift and the permittivity, which are VASP's. The interfaces are abrupt, with no interlayer. A stack has a gap if r²SCAN gives it over 0.3 eV at its one k-point. The others are averaged in, and the barriers are unsound if they are the majority. The optical permittivity is from r²SCAN in VASP.", "check_against_measurements": {"summary": "Barriers for holes were compared with 18 photoemission values from three groups, mostly of simple oxides on GaN. A change of insulator within one group's values was 0.63 eV off, against 1.03 eV for predicting no change, but among the metal oxides alone it was hardly better than predicting no change. Barriers for electrons failed the same check (1.6 eV off, no better than no change), and oxynitrides, the interface's own dipole and the other properties are unchecked.", "properties": {"barrier for holes": {"bar": "missed, with an error in a change of 0.63 eV, where 0.5 was allowed and predicting no change gives 1.03", "least_change_taken_as_resolved": "0.65 eV"}}, "failed": {"barrier for electrons": "an error in a change of 1.63 eV, against a bar of 0.50 and 1.60 for predicting no change"}}, "known_limit": "Against 12 measured cases on GaN and SiC, ten of this method's conduction edges were within about 0.8 eV, as often high as low. MgO's was about 3 eV too low, and that of an oxide of Al and Ti 1.5 eV too high. So a change in the barrier for electrons between insulators was no better than predicting none.", "caveats": ["By our own rule, a cell is partly crystallised if its cations' strongest Bragg peak is over half a perfect crystal's. Glassy ones have 0.15 to 0.4 of it, and some lie between.", "The hybrid's gaps of these glasses can miss those of real films by about 2 eV either way. Silica's is 9.9 eV against a measured 8.9 (Afanas'ev and Stesmans, 2000), and MgO's barriers on GaN are 2.3 eV for holes and 0.1 for electrons, against a measured 1.2 and 2.8 (Supardan and colleagues, 2019)."], "percent_of_stacks_with_a_gap": 90.0, "channel_gap_ev": 3.137, "values": {"electron_barrier_ev": -1.853, "hole_barrier_ev": 2.093, "insulator_gap_ev": 3.377, "density_g_cm3": 5.742, "optical_permittivity": 3.838}, "standard_errors_of_sampling": {"electron_barrier_ev": 0.094, "hole_barrier_ev": 0.097, "insulator_gap_ev": 0.091, "density_g_cm3": 0.099, "optical_permittivity": 0.051}, "partly_crystallised_but_counted_with_the_rest": {"stacks": "1 of 10", "cells_of_the_glass": "0 of 6"}, "definitions": "The barrier for holes is the channel's valence edge less the insulator's, and that for electrons is the insulator's conduction edge less the channel's. By our own rule, the glass's valence edge passes over one filled level for every 20 anions, which in oxides usually puts it 0.2 to 0.7 eV under the highest, and with nitrogen can put it further. Its conduction edge passes over up to as many empty levels that are spread over fewer than ten atoms.", "run_times": ["r²SCAN and HSE06 on the channel's crystal in our DFT code (8 atoms): 8 s on 16 vCPUs (Intel Xeon).", "melt, quench and vibrations of the glass with PET-MAD, 6 runs (121 atoms): 1,995 to 3,324 s each on 4 vCPUs (AMD EPYC).", "r²SCAN relaxation of the glass in our DFT code, 6 runs (121 atoms): 168 to 764 s each on 16 vCPUs (AMD EPYC, Intel Xeon).", "levels of the glass in our DFT code, once with HSE06 and twice with dielectric-dependent PBE0, 6 runs (121 atoms): 390 to 684 s each on 16 vCPUs (AMD EPYC, Intel Xeon).", "melt and quench of the insulator on the channel with PET-MAD, 10 runs (290 atoms): 951 to 1,818 s each on 16 vCPUs (AMD EPYC, Intel Xeon).", "r²SCAN relaxation of the stack in our DFT code, 10 runs (386 atoms): 301 to 1,641 s each on 16 vCPUs (AMD EPYC, Intel Xeon)."]}